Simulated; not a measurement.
{"formula": "Sc8Fe2Pd", "space_group": "C2/m", "property": "magnetic ground state among collinear orders", "method": {"name": "r²SCAN", "program": "dft", "known_error": "On metals of V to Ni other than oxides and halides in our tests, it told rightly whether a magnet has a net moment or is an antiferromagnet in 82 of 96, made strong magnets' net moments 14% too large on average, and gave moments to 13 of 22 that have no magnetic order. Its competing phases and elements may have used any of our builds. Put on one zero, their energies agreed within 0.13 meV per atom in nine of ten, but about one magnetic run in fifty ended in another state."}, "notes": ["The moments are spins alone, and a site's is that within a sphere whose radius is about 0.4 of its atom's shortest bond.", "A label such as Sc2 counts that element's sites, in the structure's order.", "r²SCAN puts the magnetic metals Cr, Fe and Co too low in energy beside many of their compounds, so one that has been made can seem unstable, most of all where that element is among its competing phases.", "Plain r²SCAN's moments in the antiferromagnetic metals that we tested were about right where the measured ones are large, but 1 to 2 μB too high where those are about 2 μB or less. Plain r²SCAN also gives moments, small or large, to many metals that have no magnetic order."], "caution": "Some of these results are doubtful; see the notes after them.", "structure": {"cell": {"a": 7.975, "b": 11.817, "c": 5.104, "beta": 107.2}, "sites": [["Sc", "4g", 0, 0.2227, 0], ["Sc", "4i", 0.3734, 0, 0.1945], ["Sc", "8j", 0.2025, 0.1308, 0.5981], ["Fe", "4h", 0, 0.312, 0.5], ["Pd", "2a", 0, 0, 0]], "relaxed_in": "r²SCAN", "starting_structure": "a calculated one from the Alexandria database"}, "values": {"magnetic_order": "antiferromagnetic", "kind_of_order_is_decided_in_this_method": true, "net_moment_μB_per_formula_unit": 0.0, "site_moments_μB": {"Sc2": [0.27, -0.27], "Sc3": [0.07, -0.07], "Fe": [1.96, -1.96]}, "list_of_orders": [{"order": "spins opposed in none of the Fe–Fe pairs at 4.26 Å, none at 4.36 Å and all at 5.13 Å", "energy_meV_per_magnetic_atom": -21}, {"order": "the ground state's order (spins opposed in all of the Fe–Fe pairs at 4.26 Å, none at 4.36 Å and all at 5.13 Å)", "energy_meV_per_magnetic_atom": -20}, {"order": "spins opposed in half of the Fe–Fe pairs at 4.26 Å, none at 4.36 Å and all at 5.13 Å", "energy_meV_per_magnetic_atom": -17.2}, {"order": "spins opposed in none of the Fe–Fe pairs at 4.26 Å, all at 4.36 Å and all at 5.13 Å", "energy_meV_per_magnetic_atom": -16.9}, {"order": "parallel spins on Fe", "energy_meV_per_magnetic_atom": 0}]}, "ground_state": {"method": "r²SCAN", "program": "dft", "energy_above_hull_meV_per_atom": 156}, "notes_on_the_results": {"notes": ["By their coarse meshes of k-points, the list's energies can be several meV off.", "Spins are opposed in all of the Fe–Fe pairs at 4.25 Å and in none at 4.44 Å.", "This is the lowest state found from 18 collinear starts. The list's distances and energies, per Fe, are from rougher runs with fewer k-points, on the structure relaxed from parallel spins. With the two compared states relaxed and with the full k-points, this state lies 29 meV per Fe below the state whose large Fe spins are parallel. The order that is lowest in the list ends 2.5 meV per Fe above this one. The list leaves out further states, from −10.1 up."]}}